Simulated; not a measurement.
{"formula": "SrLa3Al8", "space_group": "R3m", "property": "optical response and colour of a metal", "method": {"name": "r²SCAN", "program": "dft", "known_error": "In our tests on 21 metals, its reflectance near 633 nm missed the measured one by 4 percentage points in the median, but by 19 to 28 in copper, TiN and AuAl₂, and in an earlier test by 38 in VN."}, "notes": ["The spectrum is that of independent particles, without local fields or spin–orbit coupling. The free electrons' damping isn't calculated, but taken as 0.1 eV. The transitions between bands are smeared by 0.1 eV, and their lifetimes, which would smooth peaks and dips, are left out.", "A reflectance is a flat surface's at normal incidence, and the colour is that of its mirror reflection in daylight. They and ε are means over polarisations. The film is free-standing and has that mean ε, and the sunlight is AM1.5G. The sphere is far smaller than the wavelength, and a value for a range is a mean over photon energy.", "r²SCAN misplaces the f levels of La, so the transitions from or to them are unreliable.", "The lowest plasmon is taken as the first energy at which ε₁ rises through zero with an ε₂ under 2, or under 5 if that zero is sharp. The strongest peak of energy loss can lie far higher. Over 8 eV ε₁ often grazes zero, so the plasmon can be many eV wide, and another zero could have counted. Its energy hasn't been tested against measurement."], "values": {"unscreened_plasma_energy_of_free_electrons_eV": 3.36, "least_unscreened_plasma_energy_over_polarisations_eV": 3.22, "polarisation_of_plasmon_and_onset": "none, as they are those of the mean ε", "lowest_plasmon_eV": 12.93, "interband_onset_eV": null, "reflectance_percent": {"450 nm": 59, "550 nm": 61, "633 nm": 60, "650 nm": 60}, "permittivity_at_633_nm": {"ε1": -4.1, "ε2": 24}, "interband_ε2": {"0.5 eV": 65, "0.75 eV": 69, "1 eV": 47, "1.25 eV": 38, "1.5 eV": 34, "2 eV": 24, "3 eV": 14, "5 eV": 7.4}, "plasmonic_quality_−ε1/ε2_at_633_nm": 0.17, "colour_CIELAB": {"L*": 82, "a*": -1, "b*": 2, "C*": 2}, "sunlight_absorbed_by_an_opaque_piece_percent": 36, "daylight_through_a_10_nm_film_percent": 19, "width_of_hyperbolic_range_eV": 0.0, "absorption_of_a_small_sphere_in_water_um2_per_um3": {"400 to 700 nm": 14, "700 to 1350 nm": 4.1}, "mean_interband_ε2_from_800_to_2500_nm": 51}, "structure": {"cell": {"a": 5.766, "c": 28.236}, "sites": [["Sr", "3a", 0, 0, 0], ["La", "3a", 0, 0, 0.1243], ["La", "3a", 0, 0, 0.5], ["La", "3a", 0, 0, 0.6254], ["Al", "3a", 0, 0, 0.3125], ["Al", "3a", 0, 0, 0.8123], ["Al", "9b", 0.1663, 0.8337, 0.3966], ["Al", "9b", 0.1674, 0.8326, 0.8951]], "relaxed_in": "r²SCAN", "starting_structure": "a calculated one from the Alexandria database"}, "ground_state": {"method": "r²SCAN", "program": "dft", "energy_above_hull_meV_per_atom": 7, "magnetic_order": "none"}, "notes_on_the_results": {"notes": ["The free electrons' plasma energy is 3.36 eV (3.4 across c and 3.2 along c). The mean ε₁ first rises through zero at 0.51 eV, but with an ε₂ of 74 that is too damped to count as a plasmon. The lowest zero that is sharp, or has little loss, is the plasmon at 12.93 eV.", "The mean ε₂ of the transitions between bands is already over 1 at 0.3 eV, the lowest energy that is looked at, so no onset is given. A clear window, in which it stays under 1 just above the plasmon, is looked for only where the plasmon lies under 5 eV.", "The absorption of a small sphere of it in water has no strong, clear peak between 0.5 and 5 eV, but rises to 69 μm² per μm³ by 5 eV. The sphere's plasmon needs ε₁ near −3.5 and a small ε₂."]}, "run_times": {"this_property": ["r²SCAN single point with independent-particle optics (12 atoms, 256 k-points, 118 empty bands, k·p interpolation between the k-points): 34 min on 4 vCPUs (AMD EPYC)."]}}